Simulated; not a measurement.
{"formula": "Ti6Co7Al16", "space_group": "Fm-3m", "property": "electric field gradients and quadrupole couplings", "method": {"name": "r²SCAN", "program": "dft", "known_error": "In our tests on 74 crystals, none a known magnet or with a U, 83 quadrupole couplings lay typically 10% from the measured ones, but small ones can be far off, and in four salts with nearly degenerate d orbitals Fe's Mössbauer splittings were mostly 1.6 to 3 times too large."}, "notes": ["The gradients are for atoms at rest. Vzz is the tensor's principal value of largest size. A coupling is the size of eQVzz/h, for the isotope's tabulated quadrupole moment Q (Stone, IAEA, INDC(NDS)-0833, 2021). A site's number counts its element's sites in the structure's order.", "The gradients are those of the magnetic state, whose order, uneven filling of the orbitals or slight distortion can give a site a gradient or an asymmetry that the structure's symmetry forbids. Where it makes a site's atoms differ, the largest is given. An NQR line leaves out the hyperfine field of that order, which would split it.", "The remaining notes are on the crystal's structure and ground state.", "r²SCAN puts the magnetic metals Cr, Fe and Co too low in energy beside many of their compounds, so one that has been made can seem unstable, most of all where that element is among its competing phases."], "caution": "The crystal's structure or ground state is in some doubt; see the notes after the results.", "structure": {"cell": {"a": 11.686}, "sites": [["Ti", "24e", 0.3094, 0, 0], ["Co", "4a", 0, 0, 0], ["Co", "24d", 0, 0.25, 0.25], ["Al", "32f", 0.1186, 0.1186, 0.1186], ["Al", "32f", 0.338, 0.338, 0.338]], "relaxed_in": "r²SCAN", "starting_structure": "a calculated one from the Materials Project"}, "values": {"sites": {"Ti": {"Vzz_1e21_V_per_m2": 4.16, "asymmetry": 0.0, "isotope": "49Ti", "quadrupole_coupling_size_MHz": 24.8, "highest_NQR_line_MHz": 5.32}, "Co1": {"Vzz_1e21_V_per_m2": 0.0}, "Co2": {"Vzz_1e21_V_per_m2": 0.92, "asymmetry": 0.34, "isotope": "59Co", "quadrupole_coupling_size_MHz": 9.33, "highest_NQR_line_MHz": 1.98}, "Al1": {"Vzz_1e21_V_per_m2": -0.24, "asymmetry": 0.0, "Vzz_axis": "along ⟨111⟩ (towards a neighbouring Co)", "isotope": "27Al", "quadrupole_coupling_size_MHz": 0.855, "highest_NQR_line_MHz": 0.257}, "Al2": {"Vzz_1e21_V_per_m2": 2.22, "asymmetry": 0.0, "Vzz_axis": "along ⟨111⟩", "isotope": "27Al", "quadrupole_coupling_size_MHz": 7.88, "highest_NQR_line_MHz": 2.36}}}, "ground_state": {"method": "r²SCAN", "program": "dft", "energy_above_hull_meV_per_atom": 23, "magnetic_order": "ferrimagnetic"}, "notes_on_the_results": {"notes": ["By Löwdin's projections, Al1's p orbital along the axis of Vzz holds 0.75 electrons, and the two across it 0.82 each on average; Al2's p orbital along the axis of Vzz holds 0.79 electrons, and the two across it 0.84 each on average. These counts move charge from anions to cations, so they compare only between sites with like neighbours, and to about 0.03 electron. In our tests an imbalance of under 0.2 electron followed the gradient poorly.", "At Ti and Co2, a coarser mesh of k-points may change the gradient by up to a quarter, or by 0.04 × 10²¹ V/m² where it is small.", "The remaining notes are on the crystal's structure and ground state.", "DFT often gives a metal weak moments that the real one lacks, so this one's may not be real."]}, "run_times": {"this_property": ["r²SCAN single point with electric field gradients, 2 runs (29 atoms, spin-polarised): 24 s (5×5×5 k-mesh) and 31 s (7×7×7 k-mesh) on 16 vCPUs (AMD EPYC).", "r²SCAN single point (29 atoms, 6×6×6 k-mesh, spin-polarised): 39 s on 16 vCPUs (AMD EPYC).", "Together these used 25 vCPU-minutes."]}}